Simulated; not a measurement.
{"title": "Ligand exchange on a hydrogen-ended face, on Si(100)-(2×1), with one H on each dimer atom: SiH₂(NEt₂)₂ binds at Si–H and loses NEt₂ as HNEt₂", "sort": "ligand exchange on a hydrogen-ended face", "process": "Steps of this sort occur in a precursor's half-cycle of atomic layer deposition. These molecules and this surface are one of many combinations that were calculated for comparison, and need not be a working process.", "equation": "Si–H* + SiH₂(NEt₂)₂ → Si–SiH₂(NEt₂)* + HNEt₂", "notation": "A star marks what is bound to the surface. NEt₂ is diethylamido.", "surface": "Si(100)-(2×1), with one H on each dimer atom", "molecules": ["SiH₂(NEt₂)₂, bis(diethylamino)silane (BDEAS)", "HNEt₂, diethylamine"], "series": [{"series": "on several surfaces: SiH₂(NEt₂)₂ binds at X–H and loses NEt₂ as HNEt₂", "what_changes": "the surface", "here": "Si(100)-(2×1), with one H on each dimer atom"}, {"series": "on Si(100)-(2×1), with one H on each dimer atom: SiH₂L₂ binds at Si–H and loses L as HL", "what_changes": "the ligand L", "here": "NEt₂"}, {"series": "on Si(100)-(2×1), with one H on each dimer atom: a precursor of Si binds at Si–H and loses NEt₂ as HNEt₂", "what_changes": "the rest of the precursor", "here": "SiH₂(NEt₂)₂"}], "method": {"slab": "The slab was cut from the bulk crystal, with 7 atomic layers and an H-capped back. The lowest 2 layers and their H are held. The cell has r²SCAN+rVV10's own lattice constants. This is the flat monohydride, whereas a wafer that was last cleaned in HF is rougher and richer in H. For this record DFT relaxed all but the 32 held atoms of the slab's 80 (Si₅₆H₂₄), in a periodic cell of 10.87 by 10.87 Å at 90° (1.18 nm²) that is 30 Å high.", "dft": "Plane-wave PAW DFT in our DFT code, with a cutoff of 510 eV (around which the plane waves fade out), a 2×2 mesh of k-points shifted from Γ by 0.5 and 0.5 of a step, Gaussian smearing of 0.01 eV and a dipole correction. Each gas is one molecule in a box, at the same cutoff. Structures were converged on r²SCAN+rVV10's own forces, to 0.03 eV/Å unless a doubt says otherwise, by our optimiser, in which a learned potential only chooses the next point. Each energy is then a single point with a search for lower electronic states, magnetic ones included. The values in HSE06-D3(BJ), rev-vdW-DF2, RPBE and ωB97M-V are such single points on r²SCAN+rVV10's structures, and not those methods' own minima or saddles. RPBE has no dispersion term, so can put a state that dispersion binds, as it does a large adsorbed molecule, far too high.", "search": "Paths were searched with the potential PET-MAD (PET-MAD-S 1.6, learned from r²SCAN without spin), with D3(BJ) added. From 2 choices of reacting atoms it relaxed 297 poses with the bonds half made, tried to climb from 40 of them to saddles, and drove the bonds from 20 other starts, and found 42 paths, repeats included. A second learned potential made 157 further searches for saddles and relaxed 200 poses of the adsorbed gas. 4 of the lowest paths were then tried in DFT. The record gives one that runs downhill from the gas if there is one, and otherwise the lowest, preferring those without side reactions. Each saddle has a negative curvature in DFT, and was followed down on both sides. A lower path, or another reaction altogether, may exist. Any barrier between the gas and the path's start wasn't searched for in DFT.", "zero_point_terms": "They are harmonic, from the vibrations of 17 atoms at and around the reacting bonds, with all the others held. Each is for r²SCAN+rVV10's own states, and needn't suit a method whose value is between others. None is given for a value whose free molecule isn't wholly among those atoms.", "warnings": "The optimiser's points go through the program's interface for dynamics, which can warn of a trajectory's energy whenever the search jumps to an unrelated structure. A real change of electronic state at a given structure shows against its single point, and is then listed as a doubt."}, "known_errors": ["This sort of step hasn't been checked against measurements. Where 17 of our saddles' energies from the gas were set against experiments, mostly for small molecules on silicon and metals, r²SCAN+rVV10 was off by 0.38 eV on average (70% of their mean size), and too low in 16. On the same structures the error was 0.30 eV (55%) in rev-vdW-DF2, 0.28 eV (51%) in RPBE.", "In 97 random steps of this kind, searched with one potential, a second search with twice the tries found a path more than 0.1 eV lower, or one with no barrier, in 16, where barriers averaged 0.9 eV. Three slower ones hadn't ended, and neither search can find a mechanism that wasn't among its routes.", "On our structures, mostly of non-metals, VASP's single points repeated 133 of r²SCAN+rVV10's barriers to 0.008 eV on average (1% of their mean size), and 159 reaction energies to 0.012 eV (1%). A finer k-mesh moved such values by under 0.01 eV on average (under 1%), and by 0.17 eV at most.", "Energies are electronic ones, extrapolated to no smearing, with no zero-point, thermal or entropy terms and no spin–orbit coupling. They hold for this slab and coverage, and the slab's size wasn't varied for this case."], "doubts": ["Some of these results are doubtful; see the notes after them."], "reacting_bonds": {"site_and_mechanism": "at a SiH bonded to three Si, with that group's own hydrogen", "bonds_to_form": ["H79–N101", "Si81–Si55"], "bonds_to_break": ["Si55–H79"], "bonds_free_to_break_or_stay": ["Si81–N101"]}, "outcome": "One saddle was found on the path.", "values": [{"quantity": "barrier, for a part of the step", "definition": "The energy of the saddle less that of the adsorbed complex. The path itself starts 0.05 eV above the latter, and no barrier between those two was calculated.", "eV": {"r²SCAN+rVV10": 0.96, "HSE06-D3(BJ)": 0.86, "rev-vdW-DF2": 0.93, "RPBE": 1.03, "ωB97M-V": 1.1}, "agreement": "The slab's 4 methods with dispersion span 0.24 eV, or 25% of r²SCAN+rVV10's value.", "zero_point_term_to_add_eV": {"r²SCAN+rVV10": 0.11}}, {"quantity": "saddle's energy from the gas, for a part of the step", "definition": "The energy of the saddle less that of the reactants apart. It's negative where the saddle lies below the gas's level.", "eV": {"r²SCAN+rVV10": 0.36, "HSE06-D3(BJ)": 0.07, "rev-vdW-DF2": 0.31, "RPBE": 1.53, "ωB97M-V": 0.32}, "agreement": "The slab's 4 methods with dispersion agree on the sign, and span 0.29 eV, or 81% of r²SCAN+rVV10's value. RPBE, without dispersion, has the same sign as r²SCAN+rVV10."}, {"quantity": "reverse barrier, for a part of the step", "definition": "The energy of the saddle less that of the path's end.", "eV": {"r²SCAN+rVV10": 0.26, "HSE06-D3(BJ)": 0.21, "rev-vdW-DF2": 0.22, "RPBE": 0.2, "ωB97M-V": 0.18}, "agreement": "The slab's 4 methods with dispersion span 0.08 eV, or 31% of r²SCAN+rVV10's value.", "zero_point_term_to_add_eV": {"r²SCAN+rVV10": -0.05}}, {"quantity": "largest rise", "definition": "Each method's own largest rise from one state to a later one, between the reactants and the products, among the states that it calculated. In r²SCAN+rVV10 it's from the adsorbed complex to the saddle.", "eV": {"r²SCAN+rVV10": 0.96, "HSE06-D3(BJ)": 0.86, "rev-vdW-DF2": 0.93, "RPBE": 1.53, "ωB97M-V": 1.1}, "agreement": "The slab's 4 methods with dispersion span 0.24 eV, or 25% of r²SCAN+rVV10's value.", "zero_point_term_to_add_eV": {"r²SCAN+rVV10": 0.11}}, {"quantity": "adsorption energy", "definition": "The energy of the adsorbed complex less that of the reactants apart. It's negative where the gas binds, before it reacts. Only places near the reacting sites were searched.", "eV": {"r²SCAN+rVV10": -0.6, "HSE06-D3(BJ)": -0.79, "rev-vdW-DF2": -0.62, "RPBE": 0.5, "ωB97M-V": -0.78}, "agreement": "The slab's 4 methods with dispersion agree on the sign, and span 0.19 eV, or 32% of r²SCAN+rVV10's value. RPBE, without dispersion, has the opposite sign to r²SCAN+rVV10."}, {"quantity": "reaction energy", "definition": "The energy of the products apart less that of the reactants apart. It's negative where the step releases energy. The surface after was relaxed from this path's end, and may not be in its lowest form.", "eV": {"r²SCAN+rVV10": 0.12, "HSE06-D3(BJ)": -0.12, "rev-vdW-DF2": 0.07, "RPBE": 0.31, "ωB97M-V": 0.12}, "agreement": "The slab's 4 methods with dispersion disagree on the sign, and span 0.24 eV, or 200% of r²SCAN+rVV10's value. RPBE, without dispersion, has the same sign as r²SCAN+rVV10."}, {"quantity": "reaction energy to the lowest product found", "definition": "The same equation's energy, to the lowest product of a separate search over sites and conformers, which a learned potential proposed and DFT relaxed. No path to that product was calculated. This case's series take this value. Its route or site, before it relaxed: at a SiH bonded to three Si, with that group's own hydrogen. In it Si55 is bonded to Si81, Si42, Si47 and Si54; Si81 is bonded to H82, H83, N101 and Si55.", "eV": {"r²SCAN+rVV10": 0.07, "HSE06-D3(BJ)": -0.16, "rev-vdW-DF2": 0.01, "RPBE": 0.29, "ωB97M-V": 0.09}, "agreement": "The slab's 4 methods with dispersion disagree on the sign, and span 0.25 eV. RPBE, without dispersion, has the same sign as r²SCAN+rVV10."}, {"quantity": "reaction energy before anything leaves", "definition": "The energy of the path's end less that of the reactants apart.", "eV": {"r²SCAN+rVV10": 0.1, "HSE06-D3(BJ)": -0.14, "rev-vdW-DF2": 0.09, "RPBE": 1.33, "ωB97M-V": 0.14}, "agreement": "The slab's 4 methods with dispersion disagree on the sign, and span 0.28 eV. RPBE, without dispersion, has the same sign as r²SCAN+rVV10."}, {"quantity": "desorption energy of what leaves", "definition": "The energy of the products apart less that of the path's end. It includes the surface's relaxation afterwards, and no barrier to it was searched for.", "eV": {"r²SCAN+rVV10": 0.02, "HSE06-D3(BJ)": 0.02, "rev-vdW-DF2": -0.01, "RPBE": -1.02, "ωB97M-V": -0.02}, "agreement": "The slab's 4 methods with dispersion lie on both sides of zero, and span 0.04 eV."}], "notes": ["Where two minima follow each other on the path, the saddle between them wasn't located. They can differ in conformation or in bonding.", "The first search's path had its top at +0.36 eV from the reactants apart in r²SCAN+rVV10, and a saddle at which none of the step's bonds was clearly changing. So the search was repeated from another seed. That gave a path whose saddles and end reach +0.36 eV, and whose last energy, with any further reactions, is +0.12 eV. It was less sound or not clearly better, so this record gives the first. The first's last energy is +0.12 eV.", "No rate is given, since the barrier or the vibrations that were calculated don't support one."], "states": {"about": "All of these are r²SCAN+rVV10's, unless a key names another method. An atom's number is its place in the cell, and a bonded neighbour is any atom within about 1.3 times the sum of the covalent radii, which at a saddle can be a mere contact. Energies count from the surface before the step, with any arriving gas far away. An imaginary wavenumber is from DFT's curvature along a direction that the optimiser's model gave, so its size is a lower limit. Stiff vibrations are the harmonic ones above 1300 cm⁻¹, of the atoms around the reacting bonds alone. Bader's charges are left out where their basins were doubtful, and on a slab with covalent bonds between like atoms, where their signs can mislead. Löwdin's are on another scale, and are too positive by the electrons that their orbitals miss, as their mean shows. A slab's gap and edges are those of the whole thin slab at its k-points, surface states and underside included, so they aren't the material's own. Those points omit Γ, so they can overstate even the slab's gap, and serve only to compare states. Where a molecule has no bound empty level, its LUMO is a state of its box. The dipole is the whole cell's, and is positive where its positive end is on top.", "in_order": [{"state": "the surface before the step", "is": "a minimum", "lengths_Å": {"Si55–H79": 1.49}, "stiff_vibrations_per_cm": [2154, 2161], "bonded_neighbours_Å": {"Si55": "H79 1.49, Si42 2.36, Si47 2.36, Si54 2.41", "H79": "Si55 1.49"}, "loewdin_charges_e": {"Si55": 0.15, "H79": -0.04, "mean of all atoms": 0.04}, "gap_eV": {"r²SCAN+rVV10": 1.69, "HSE06-D3(BJ)": 2.12}, "band_edges_from_the_vacuum_eV": {"r²SCAN+rVV10": {"highest_filled": -5.24, "lowest_empty": -3.56}, "HSE06-D3(BJ)": {"highest_filled": -5.49, "lowest_empty": -3.37}}, "dipole_e_Å": 0.04}, {"state": "the arriving gas", "is": "a molecule of SiC₈H₂₂N₂", "lengths_Å": {"Si81–N101": 1.71}, "bonded_neighbours_Å": {"Si81": "H82 1.49, H83 1.49, N86 1.71, N101 1.71", "N101": "C100 1.45, C102 1.46, Si81 1.71"}, "loewdin_charges_e": {"Si81": 1.07, "N101": -0.5, "mean of all atoms": 0.04}, "homo_lumo_gap_eV": {"r²SCAN+rVV10": 4.79, "HSE06-D3(BJ)": 5.14}}, {"state": "the adsorbed complex", "is": "a minimum off the path, the lowest that was found with the gas whole, which may lie at another site", "energy_eV": -0.6, "lengths_Å": {"Si81–N101": 1.71, "Si81–H79": 2.75, "Si81–Si55": 3.89}, "bonded_neighbours_Å": {"Si55": "H79 1.49, Si47 2.35, Si42 2.36, Si54 2.40", "H79": "Si55 1.49", "Si81": "H83 1.49, H82 1.49, N101 1.71, N86 1.71", "N101": "C102 1.46, C100 1.46, Si81 1.71"}, "loewdin_charges_e": {"Si55": 0.15, "H79": -0.06, "Si81": 1.06, "N101": -0.49, "mean of all atoms": 0.04}, "gap_eV": {"r²SCAN+rVV10": 1.67, "HSE06-D3(BJ)": 2.11}, "dipole_e_Å": 0.26}, {"state": "the path's start", "is": "a minimum", "energy_eV": -0.55, "lengths_Å": {"H79–N101": 2.53, "Si81–Si55": 4.36, "Si55–H79": 1.49, "Si81–N101": 1.72}}, {"state": "intermediate 1", "is": "a minimum", "energy_eV": 0.28, "lengths_Å": {"H79–N101": 1.17, "Si81–Si55": 3.84, "Si55–H79": 2.04, "Si81–N101": 1.84}}, {"state": "the saddle", "is": "a saddle", "energy_eV": 0.36, "lengths_Å": {"H79–N101": 1.04, "Si81–Si55": 3.05, "Si55–H79": 2.38, "Si81–N101": 1.91}, "angles_deg": {"Si55–H79–N101": 137, "Si81–N101–H79": 96, "H79–Si55–Si81": 48, "N101–Si81–Si55": 78}, "imaginary_wavenumber_per_cm": 38, "bonded_neighbours_Å": {"Si55": "Si47 2.36, Si42 2.37, Si54 2.41", "H79": "N101 1.04", "Si81": "H82 1.47, H83 1.47, N86 1.72, N101 1.91", "N101": "H79 1.04, C102 1.49, C100 1.50, Si81 1.91"}, "loewdin_charges_e": {"Si55": -0.31, "H79": 0.31, "Si81": 0.96, "N101": -0.32, "mean of all atoms": 0.04}, "gap_eV": {"r²SCAN+rVV10": 1.44, "HSE06-D3(BJ)": 1.85}, "dipole_e_Å": 1.13}, {"state": "the path's end", "is": "a minimum", "energy_eV": 0.1, "lengths_Å": {"H79–N101": 1.02, "Si81–Si55": 2.44, "Si55–H79": 3.11, "Si81–N101": 2.05}, "bonded_neighbours_Å": {"Si55": "Si47 2.36, Si42 2.38, Si54 2.41, Si81 2.44", "H79": "N101 1.02", "Si81": "H83 1.52, H82 1.52, N86 1.75, N101 2.05, Si55 2.44", "N101": "H79 1.02, C100 1.49, C102 1.49, Si81 2.05"}, "loewdin_charges_e": {"Si55": -0.08, "H79": 0.31, "Si81": 0.77, "N101": -0.31, "mean of all atoms": 0.04}, "gap_eV": {"r²SCAN+rVV10": 1.55, "HSE06-D3(BJ)": 2.06}, "dipole_e_Å": 0.61}, {"state": "the surface after the step", "is": "a minimum", "lengths_Å": {"Si81–Si55": 2.34}, "stiff_vibrations_per_cm": [2116, 2145, 2188], "bonded_neighbours_Å": {"Si55": "Si81 2.34, Si47 2.36, Si42 2.36, Si54 2.41", "Si81": "H82 1.49, H83 1.50, N86 1.71, Si55 2.34"}, "loewdin_charges_e": {"Si55": -0.02, "Si81": 0.72, "mean of all atoms": 0.04}, "gap_eV": {"r²SCAN+rVV10": 1.69, "HSE06-D3(BJ)": 2.12}, "band_edges_from_the_vacuum_eV": {"r²SCAN+rVV10": {"highest_filled": -4.91, "lowest_empty": -3.22}, "HSE06-D3(BJ)": {"highest_filled": -5.18, "lowest_empty": -3.05}}, "dipole_e_Å": 0.26}, {"state": "the leaving gas", "is": "a molecule of C₄H₁₁N", "lengths_Å": {"H79–N101": 1.02}, "bonded_neighbours_Å": {"H79": "N101 1.02", "N101": "H79 1.02, C102 1.46, C100 1.46"}, "loewdin_charges_e": {"H79": 0.29, "N101": -0.42, "mean of all atoms": 0.04}, "homo_lumo_gap_eV": {"r²SCAN+rVV10": 5.15, "HSE06-D3(BJ)": 5.58}}]}, "structures": {"about": "Positions in Å of the reacting groups and the atoms that hold them, with the vacuum along +z. The slab is periodic in its plane, so two bonded atoms may be printed a cell apart. The minima and saddles are r²SCAN+rVV10's.", "the path's start": "Si42 6.87 9.44 13.73; Si47 9.59 12.15 13.72; Si54 10.37 8.66 14.94; Si55 8.67 10.36 14.94; H79 8.32 10.74 16.34; Si81 8.12 13.07 18.32; H82 7.96 13.44 16.89; H83 9.52 12.82 18.75; C84 6.80 16.80 19.02; C85 6.54 15.33 18.71; N86 7.58 14.44 19.20; C87 7.81 14.47 20.65; C88 6.63 13.98 21.48; H89 6.71 17.01 20.09; H90 7.79 17.10 18.69; H91 6.06 17.42 18.50; H92 5.55 15.05 19.08; H93 6.50 15.21 17.62; H94 8.69 13.85 20.86; H95 8.08 15.48 20.96; H96 6.36 12.96 21.19; H97 5.75 14.61 21.33; H98 6.87 13.99 22.54; C99 4.86 11.66 18.66; C100 6.09 11.21 17.88; N101 7.35 11.54 18.53; C102 7.79 10.59 19.55; C103 8.47 9.36 18.96; H104 3.94 11.36 18.15; H105 4.85 12.75 18.77; H106 4.84 11.22 19.66; H107 6.04 10.13 17.71; H108 6.08 11.67 16.89; H109 8.48 11.09 20.23; H110 6.93 10.28 20.16; H111 7.83 8.84 18.25; H112 9.38 9.65 18.44; H113 8.74 8.65 19.75", "the saddle": "Si42 6.93 9.47 13.73; Si47 9.56 12.10 13.73; Si54 10.31 8.71 14.94; Si55 8.61 10.42 15.10; H79 7.20 10.07 16.98; Si81 8.18 12.00 17.66; H82 7.74 12.89 16.56; H83 9.45 11.30 17.87; C84 8.40 15.50 19.19; C85 7.43 14.35 18.97; N86 8.06 13.03 19.04; C87 8.76 12.73 20.28; C88 7.88 12.77 21.52; H89 8.81 15.52 20.20; H90 9.23 15.45 18.48; H91 7.88 16.45 19.02; H92 6.61 14.42 19.70; H93 6.98 14.45 17.98; H94 9.21 11.73 20.18; H95 9.60 13.42 20.42; H96 7.02 12.09 21.42; H97 7.49 13.77 21.71; H98 8.45 12.47 22.40; C99 4.82 11.91 18.51; C100 5.46 11.03 17.47; N101 6.87 10.62 17.81; C102 6.97 9.76 19.02; C103 8.08 8.74 18.88; H104 3.80 12.13 18.19; H105 5.34 12.85 18.63; H106 4.77 11.42 19.49; H107 4.90 10.10 17.33; H108 5.51 11.53 16.50; H109 7.12 10.41 19.89; H110 6.00 9.26 19.15; H111 7.89 8.08 18.04; H112 9.05 9.21 18.72; H113 8.14 8.13 19.78", "the path's end": "Si42 6.91 9.48 13.76; Si47 9.58 12.13 13.73; Si54 10.36 8.68 14.95; Si55 8.68 10.40 15.06; H79 6.57 9.30 17.08; Si81 8.13 11.20 17.31; H82 7.08 12.13 16.72; H83 8.97 10.13 17.98; C84 9.28 14.95 18.30; C85 8.27 13.81 18.40; N86 8.84 12.46 18.28; C87 9.98 12.21 19.16; C88 9.66 12.34 20.64; H89 10.03 14.91 19.09; H90 9.80 14.93 17.34; H91 8.76 15.90 18.38; H92 7.74 13.91 19.36; H93 7.52 13.92 17.62; H94 10.33 11.20 18.95; H95 10.81 12.88 18.90; H96 8.84 11.67 20.92; H97 9.36 13.36 20.91; H98 10.54 12.08 21.24; C99 5.04 11.72 18.78; C100 5.23 10.65 17.74; N101 6.56 9.99 17.83; C102 6.77 9.25 19.10; C103 7.46 7.92 18.85; H104 4.06 12.20 18.64; H105 5.80 12.49 18.70; H106 5.06 11.31 19.80; H107 4.45 9.87 17.82; H108 5.16 11.08 16.74; H109 7.38 9.88 19.76; H110 5.80 9.09 19.58; H111 6.83 7.26 18.25; H112 8.41 8.06 18.33; H113 7.67 7.42 19.80"}, "notes_on_the_results": {"doubts": ["Si55–H79 parted between the path's start and intermediate 1, where no saddle was located, so the saddles given are those of other parts of the step.", "Intermediate 1 lies 0.84 eV above the path's start. No path up to it was converged, so a higher saddle may lie there.", "Another proposed path, which might be lower, came to nothing in DFT. The path has a hump, at which no saddle was found.", "In the saddle the molecule comes within 2.7 Å of its periodic image, so the values are those of a crowded layer.", "At the saddle none of the step's own bonds is clearly forming or breaking: each is either well beyond a bond's length or little changed by the unstable mode, in which H79 moves most. So it's either a very loose saddle or that of another motion on the way, such as a group's turning. Values that rest on it are this path's, and a better path may lie lower.", "At the path's end what is to leave is still bonded to an overfull atom (Si81–N101). No sound way on from there was found, so a higher saddle may follow."]}, "run_times": ["search for the step's paths with the learned potential PET-MAD and D3(BJ), 2 runs (113 atoms): 5,746 to 6,617 s each on 16 vCPUs (AMD EPYC, Intel Xeon).", "first guesses at the step's saddles with the learned potential PET-MAD and D3(BJ), 2 runs (113 atoms): 279 to 342 s each on 16 vCPUs (AMD EPYC, Intel Xeon).", "searches for saddles and their ends with a learned potential, and not DFT, 6 runs (113 atoms): 20 to 189 s each on one shared H100.", "turning groups about their bonds, with no energies, 2 runs: 3 s each on 4 vCPUs (AMD EPYC).", "relaxations with a learned potential, and not DFT, 3 runs (97 to 113 atoms): 14 to 41 s each on one shared H100.", "checks of the proposed structures with the learned potential PET-MAD and D3(BJ), 3 runs (113 atoms): 91 to 414 s each on 8 vCPUs (AMD EPYC).", "r²SCAN+rVV10 relaxation in our DFT code, with the learned potential PET-MAD choosing the steps, 15 runs (80 to 113 atoms): 33 to 177 s each on 16 vCPUs (AMD EPYC, Intel Xeon).", "r²SCAN+rVV10 single point in our DFT code, with a search for lower electronic states, 23 runs (80 to 113 atoms): 61 to 287 s each on 16 vCPUs (AMD EPYC, Intel Xeon).", "r²SCAN+rVV10 relaxation of a molecule in our DFT code, with the learned potential PET-MAD choosing the steps (33 atoms): 35 s on 16 vCPUs (AMD EPYC).", "r²SCAN+rVV10 single point of a molecule in our DFT code, with a search for lower electronic states (33 atoms): 39 s on 16 vCPUs (AMD EPYC).", "r²SCAN+rVV10 search for saddles and their ends in our DFT code, with the learned potential PET-MAD choosing the steps, 4 runs (113 atoms): 1,064 to 5,868 s each on 16 vCPUs (AMD EPYC, Intel Xeon).", "search for the lowest product with the learned potential PET-MAD and D3(BJ) (113 atoms): 336 s on 16 vCPUs (Intel Xeon).", "r²SCAN+rVV10 relaxation of a molecule in our DFT code, with the learned potential PET-MAD choosing the steps, 4 runs (16 atoms): 44 to 70 s each on 8 vCPUs (Intel Xeon).", "r²SCAN+rVV10 single point of a molecule in our DFT code, with a search for lower electronic states, 4 runs (16 atoms): 48 to 101 s each on 8 vCPUs (Intel Xeon).", "rev-vdW-DF2 single point in our DFT code, with a search for lower electronic states, 2 runs (80 to 97 atoms): 32 to 84 s each on 16 vCPUs (AMD EPYC, Intel Xeon).", "RPBE single point in our DFT code, with a search for lower electronic states, 2 runs (80 to 97 atoms): 24 to 45 s each on 16 vCPUs (AMD EPYC).", "HSE06-D3(BJ) single point in our DFT code, with a search for lower electronic states (97 atoms): 286 s on 16 vCPUs (AMD EPYC).", "ωB97M-V single point in our DFT code, with a search for lower electronic states (97 atoms): 1,226 s on 16 vCPUs (AMD EPYC).", "rev-vdW-DF2 single point of a molecule in our DFT code, with a search for lower electronic states (33 atoms): 30 s on 16 vCPUs (AMD EPYC).", "RPBE single point of a molecule in our DFT code, with a search for lower electronic states (33 atoms): 17 s on 16 vCPUs (AMD EPYC).", "HSE06-D3(BJ) single point of a molecule in our DFT code, with a search for lower electronic states (33 atoms): 14 s on one H200.", "ωB97M-V single point of a molecule in our DFT code, with a search for lower electronic states (33 atoms): 18 s on one H200.", "rev-vdW-DF2 single point of a molecule in our DFT code, with a search for lower electronic states, 2 runs (16 atoms): 31 to 51 s each on 8 vCPUs (AMD EPYC, Intel Xeon).", "RPBE single point of a molecule in our DFT code, with a search for lower electronic states, 2 runs (16 atoms): 19 to 28 s each on 8 vCPUs (AMD EPYC, Intel Xeon).", "HSE06-D3(BJ) single point of a molecule in our DFT code, with a search for lower electronic states, 2 runs (16 atoms): 66 to 89 s each on 8 vCPUs (Intel Xeon).", "ωB97M-V single point of a molecule in our DFT code, with a search for lower electronic states, 2 runs (16 atoms): 186 to 316 s each on 8 vCPUs (Intel Xeon).", "HSE06-D3(BJ) single point in our DFT code, with a search for lower electronic states (80 atoms): 20 s on one H200.", "ωB97M-V single point in our DFT code, with a search for lower electronic states (80 atoms): 43 s on one H200.", "rev-vdW-DF2 single points on 4 structures in our DFT code, with a search for lower electronic states, 2 runs (113 atoms): 297 to 321 s each on 16 vCPUs (AMD EPYC).", "RPBE single points on 4 structures in our DFT code, with a search for lower electronic states, 2 runs (113 atoms): 236 to 476 s each on 16 vCPUs (Intel Xeon).", "HSE06-D3(BJ) single points on 4 structures in our DFT code, with a search for lower electronic states (113 atoms): 3,883 s on 16 vCPUs (Intel Xeon).", "ωB97M-V single points on 4 structures in our DFT code, with a search for lower electronic states (113 atoms): 6,575 s on 16 vCPUs (AMD EPYC).", "r²SCAN+rVV10 force constants by finite differences in our DFT code, 11 runs (33 to 113 atoms): 232 to 1,681 s each on 16 vCPUs (AMD EPYC, Intel Xeon).", "r²SCAN+rVV10 force constants by finite differences in our DFT code, 2 runs (16 atoms): 545 to 731 s each on 8 vCPUs (Intel Xeon).", "HSE06-D3(BJ) single points on 4 structures in our DFT code, with a search for lower electronic states (113 atoms): 108 s on one H100.", "ωB97M-V single points on 4 structures in our DFT code, with a search for lower electronic states (113 atoms): 164 s on one H100."]}